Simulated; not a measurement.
{"formula": "Rb3AuSi4", "space_group": "Pmmn", "property": "band gap", "method": {"name": "HSE06, without phonons or spin–orbit coupling, but for the values that name the coupling", "program": "dft", "known_error": "In our tests on 150 semiconductors to which it gave 1 to 4 eV, HSE06 missed the measured gap by 0.3 eV on average, and was up to about 1 eV too narrow in ionic ones."}, "notes": ["The change that spin–orbit coupling makes to the gap is from HSE06 made self-consistent with it.", "In our tests on 16 gaps under 4 eV, HSE06 with the coupling was 0.2 eV narrower than measured on average, and it can be 1 eV narrower in an ionic crystal.", "Coordinates of k are in the reciprocal axes of the conventional cell."], "structure": {"origin_choice": 2, "cell": {"a": 6.947, "b": 12.429, "c": 5.93}, "sites": [["Rb", "2a", 0.25, 0.25, 0.0691], ["Rb", "4e", 0.25, 0.0189, 0.6602], ["Au", "2b", 0.25, 0.75, 0.8066], ["Si", "4e", 0.25, 0.6468, 0.1723], ["Si", "4f", 0.5671, 0.25, 0.5623]], "relaxed_in": "r²SCAN", "starting_structure": "a calculated one, made by putting other elements into a structure from the Materials Project or the Crystallography Open Database and relaxing it with the learned potential PET-OMat"}, "values": {"band_gap_eV": 1.31, "gap_type": "indirect", "valence_top_at": "Γ", "conduction_bottom_at": "zone-boundary point k = (0.5, 0.5, 0)", "least_direct_gap_eV": 1.56, "least_direct_gap_at": "zone-boundary point k = (0.5, 0.5, 0)", "band_gap_with_spin_orbit_eV": 1.22, "least_direct_gap_with_spin_orbit_eV": 1.48}, "ground_state": {"method": "r²SCAN", "program": "dft", "energy_above_hull_meV_per_atom": 0, "band_gap_eV": 1.02, "band_gap_with_spin_orbit_eV": 0.94, "magnetic_order": "none"}, "run_times": {"this_property": ["HSE06 single point with band energies (16 atoms, 32 k-points, bands at 3 k-points): 25 s on 32 vCPUs (Intel Xeon).", "HSE06 single point with band energies (16 atoms, 8 k-points, bands at 2 k-points): 17 s on 16 vCPUs (Intel Xeon).", "HSE06+SOC single point with band energies (16 atoms, 8 k-points, bands at 2 k-points): 2.2 min on 16 vCPUs (Intel Xeon).", "Together these used 53 vCPU-minutes."]}}